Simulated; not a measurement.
{"formula": "YFe3", "space_group": "R-3m", "property": "plasma frequency and Fermi velocity", "method": {"name": "r²SCAN", "program": "The DFT code and BoltzTraP2 26.3.1", "known_error": "In our tests on 28 metals, its plasma frequencies missed the measured ones by 13% in the median and were mostly too high, most of all in the magnets Fe and FeSn, at 1.7 and 2.6 times the measured."}, "notes": ["BoltzTraP2 interpolated the bands from 290 irreducible k-points. The sums over the Fermi surface are at 300 K, without spin–orbit coupling. The plasma frequency is Drude's, unscreened. All electrons are taken to have one mean free path λ, which isn't calculated. Correlations that make electrons heavier are left out.", "These are the figures of the magnetic order that is given, and can change much with that order.", "The remaining notes are on the crystal's structure and ground state.", "r²SCAN puts the magnetic metals Cr, Fe and Co too low in energy beside many of their compounds, so one that has been made can seem unstable, most of all where that element is among its competing phases.", "r²SCAN can give a metal moments that are too large, or that the real one lacks, and can choose the wrong order."], "structure": {"cell": {"a": 5.188, "c": 24.366}, "sites": [["Y", "3a", 0, 0, 0], ["Y", "6c", 0, 0, 0.1421], ["Fe", "3b", 0, 0, 0.5], ["Fe", "6c", 0, 0, 0.3325], ["Fe", "18h", 0.1653, 0.8347, 0.4136]], "relaxed_in": "r²SCAN", "starting_structure": "a calculated one from the Materials Project"}, "values": {"plasma_frequency_eV": 2.72, "rms_fermi_velocity_1e5_m_per_s": 2.93, "resistivity_times_mean_free_path_1e-16_ohm_m2": 25.1, "lowest_plasma_frequency_eV": 2.28, "highest_plasma_frequency_eV": 2.92, "resistivity_times_mean_free_path_along_best_axis_1e-16_ohm_m2": 23.3, "resistivity_times_mean_free_path_along_worst_axis_1e-16_ohm_m2": 29.8, "spin_polarisation_of_current_percent": 67}, "ground_state": {"method": "r²SCAN", "program": "dft", "energy_above_hull_meV_per_atom": 28, "magnetic_order": "ferrimagnetic"}, "notes_on_the_results": {"notes": ["The plasma frequency is 2.92 eV in the ab plane and 2.28 along c, with a root mean square of 2.72.", "The resistivity times λ is 23.3 × 10⁻¹⁶ Ω m² in the ab plane and 29.8 along c, with a harmonic mean of 25.1.", "The mean plasma frequency is 2.49 eV for the majority spin and 1.11 eV for the minority spin, which add in squares. In these sums the two spins have 0.16 and 0.36 states per eV and atom, with root-mean-square velocities of 4.82 and 1.44 × 10⁵ m/s. With one relaxation time, the current's spin polarisation is 67%, in favour of the majority spin."]}, "run_times": {"this_property": ["r²SCAN single point with band energies, 5 runs (12 atoms, 500 k-points, spin-polarised): from 15 s (bands at 58 k-points) to 33 s (bands at 320 k-points) on 16 vCPUs (AMD EPYC), summing to 2.1 min.", "BoltzTraP2, band interpolation and Boltzmann transport, 3 runs (12 atoms, 15 bands): from 8 s (132 irreducible k-points) to 9 s (290 irreducible k-points) on 4 vCPUs (AMD EPYC), summing to 26 s.", "Together these used 36 vCPU-minutes."]}}